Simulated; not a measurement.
{"formula": "PtAu7Zn4", "space_group": "P-1", "property": "Mössbauer parameters", "of": {"nucleus": "197Au"}, "method": {"name": "r²SCAN", "program": "dft", "known_error": "Those of linear gold(I) were 11 to 38% too small, and those of square-planar gold(III) up to 1.9 mm/s off, most of all where the measured one is near zero."}, "notes": ["Spin–orbit coupling is left out, which can move the gradients at and beside Pt and Au. In our tests it moved some heavy elements' by next to nothing, and Bi's in Bi₂Se₃ by over half.", "Where the asymmetry is near 1, the signs and Vzz's axis say little."], "values": {"sites": {"Au1": {"isomer_shift_mm_per_s": null, "quadrupole_splitting_mm_per_s": -3.03, "Vzz_1e21_V_per_m2": -27.1, "asymmetry": 0.59, "Vzz_axis": "towards a neighbouring Pt"}, "Au2": {"isomer_shift_mm_per_s": null, "quadrupole_splitting_mm_per_s": -2.03, "Vzz_1e21_V_per_m2": -18.9, "asymmetry": 0.25, "Vzz_axis": "towards a neighbouring Pt"}, "Au3": {"isomer_shift_mm_per_s": null, "quadrupole_splitting_mm_per_s": -1.1, "Vzz_1e21_V_per_m2": -9.94, "asymmetry": 0.54, "Vzz_axis": "at 58° to its shortest bond (to Zn)"}, "Au4": {"isomer_shift_mm_per_s": null, "quadrupole_splitting_mm_per_s": 2.03, "Vzz_1e21_V_per_m2": 16.8, "asymmetry": 0.95, "Vzz_axis": "along c"}}}, "structure": {"cell": {"a": 5.475, "b": 6.387, "c": 6.88, "alpha": 115.07, "beta": 95.96, "gamma": 104.07}, "sites": [["Pt", "1a", 0, 0, 0], ["Au", "1d", 0.5, 0, 0], ["Au", "2i", 0.121, 0.3042, 0.4606], ["Au", "2i", 0.267, 0.87, 0.3128], ["Au", "2i", 0.4202, 0.4532, 0.1948], ["Zn", "2i", 0.0961, 0.5892, 0.8534], ["Zn", "2i", 0.247, 0.1346, 0.7407]], "relaxed_in": "r²SCAN", "starting_structure": "a calculated one from the Alexandria database"}, "ground_state": {"method": "r²SCAN", "program": "dft", "energy_above_hull_meV_per_atom": 59, "magnetic_order": "none"}, "notes_on_the_results": {"notes": ["The parameters are for atoms at rest. Velocities are for the γ ray of 77.3 keV. The splitting has the sign of eQVzz, for the ground level's tabulated quadrupole moment Q of +547 mb (Stone, IAEA, INDC(NDS)-0833, 2021). A site's number counts its element's sites in the structure's order.", "At Au1 the isomer shift comes out as +1.81 mm/s.", "At Au2 the isomer shift comes out as +1.56 mm/s.", "At Au3 the isomer shift comes out as +1.26 mm/s.", "At Au4 the isomer shift comes out as +1.30 mm/s.", "By Löwdin's projections in the DFT code, Au1's d orbitals hold 9.75 electrons, and dxy + dx²−y² − (dxz + dyz)/2 − dz² is +0.05, with z along the axis of Vzz; Au2's d orbitals hold 9.78 electrons, and dxy + dx²−y² − (dxz + dyz)/2 − dz² is +0.03, with z along the axis of Vzz; Au4's d orbitals hold 9.78 electrons, and dxy + dx²−y² − (dxz + dyz)/2 − dz² is −0.04, with z along the axis of Vzz. These counts move charge from anions to cations, so they compare only between sites with like neighbours, and to about 0.03 electron. A positive imbalance makes Vzz more positive, but uneven p orbitals, which aren't counted, often outweigh it.", "The isomer shift is against a source in Pt, from the density at the nucleus by a straight line that is fitted to the measured shifts of 12 sites. It misses those by nearly a fifth of their range, so the shift isn't given as a value."]}, "run_times": {"this_property": ["r²SCAN single point with electric field gradients (12 atoms, 972 k-points): 66 s on 16 vCPUs (Intel Xeon).", "r²SCAN single point with electric field gradients on a coarser k-mesh as a check (12 atoms, 441 k-points): 43 s on 16 vCPUs (Intel Xeon).", "r²SCAN single point (12 atoms, 441 k-points): 69 s on 16 vCPUs (Intel Xeon).", "Together these used 47 vCPU-minutes."]}}